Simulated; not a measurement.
{"material": "amorphous SiO₂/largely crystalline HfO₂ with an oxide layer of 50% Ga and 50% Zr", "family": "dipole layers between amorphous silica and largely crystalline hafnia", "design": {"dopant": "Zr", "codopant": "Ga", "share": 50}, "added_cations_1e14_per_cm2": {"Ga": 3.63, "Zr": 3.63}, "method": "Learned potentials made this structure. NEP89 quenched the two films, and PET-MAD relaxed them, and then, with every mass set to 25 u, melted the middle of the stack at 5000 K, held it at 3200 K for 4.5 ps, cooled it to 1400 K in 9 ps and then to 100 K, and relaxed it. r²SCAN at 500 eV (PAW, Γ point, dipole correction) then relaxed it for up to 12 steps, towards 0.12 eV/Å. Atoms tagged 0 stayed where the potentials put them, and those tagged 2 moved as one body. The undoped stacks' and crystalline oxides' values were calculated beforehand in the DFT code, with the same PAW files. A threshold shift is the vacuum step of a blank, which is the same stack with a layer of HfO₂, less this stack's.", "check_against_measurements": "This method missed its check: for six elements, differences between mean shifts were 0.32 V off, where 0.25 was allowed and predicting no change gives 0.44. That supports a large change's direction, and not its size. The other quantities are unchecked. No measured shift was compared for Ga. No measured shift was compared for Zr.", "limits": "There is no silicon channel, gate metal or fixed charge, and the layer was put at the interface by hand. The potentials have no explicit long-range electrostatics. PET-MAD's energies favour large dipoles more than r²SCAN's do, so it probably exaggerates differences between layers. The slab's free faces can set its gap. The melt's height is fixed by an assumed volume for each oxide, which the added thickness mostly repeats.", "note": "This is one small glass. Its step scatters from glass to glass by 0.6 to 1.2 V, depending on the layer, so only the mean of many is a prediction. A state's shares are as the DFT code divides it among the atoms, and another division would give other shares.", "zero_of_the_shifts": "The blank only adds HfO₂ to HfO₂, which should shift nothing, yet its vacuum step lies 0.26 ± 0.05 V from that of the stack with no layer, for an unknown cause. So the zero of these shifts is unsure by about that much, and those from the blank were mostly more negative than the measured ones.", "threshold_shift_of_all_cells_V": {"mean": 0.006, "standard_error": 0.062, "cells": 125, "mean_from_the_stack_with_no_layer": 0.278}, "r2SCAN": {"vacuum_step_hafnia_less_silica_eV": -0.632, "slab_gap_eV": 3.666, "highest_filled_state_shares": {"O": 0.95, "Si": 0.0, "Hf": 0.05, "Ga": 0.0, "Zr": 0.0}, "lowest_empty_state_shares": {"O": 0.46, "Si": 0.03, "Hf": 0.04, "Ga": 0.13, "Zr": 0.34}, "threshold_shift_V": -0.734, "largest_force_left_eV_per_angstrom": 0.117, "dopants": {"Ga": {"effective_coordination_number": 3.83, "oxygen_bond_angstrom": 1.833, "share_of_its_oxygens_on_Si": 0.64, "share_of_its_oxygens_on_Hf": 0.29}, "Zr": {"effective_coordination_number": 4.91, "oxygen_bond_angstrom": 2.074, "share_of_its_oxygens_on_Si": 0.28, "share_of_its_oxygens_on_Hf": 0.61}}, "Si_O_Si_bridges": 41, "oxygens_on_one_Si": 14, "O_O_bonds": 0}, "structure_from_the_learned_potentials": {"cell_angstrom": [10.5, 10.5, 29.0], "elements": "O O O O O Si Si O Si Si Si Si O O O O O O Si O O O Si O Si Si O Si Si O O O O O O Si O O O O Si O O O O Si Si Si O O O Si Si Si O O O O O O O Si O O O Si O O Si Si O O Hf O O O Hf Hf O O O O Hf O O Hf O O Hf O Hf O O O Hf O O O O O Hf Hf O O O O O O O Hf O O O O O O O Hf Hf Hf Hf O O O O O Hf O O Hf Hf O O Hf Hf O O Hf Hf O Hf Hf O O O O Ga O O Ga O O O O Ga O Zr Zr Zr O O O O Ga O Zr", "tags": "0001110111010010110000111011001110100011000101001010110000100111100011111221121121211121112222111222211222222112111211222111222222121121121112211111111111111111111111", "positions_angstrom": [[0.65, 7.372, 8.689], [7.923, 1.244, 8.917], [8.606, 9.774, 5.904], [9.751, 8.687, 16.789], [2.906, 10.166, 10.922], [7.804, 6.776, 10.09], [7.054, 9.508, 6.347], [6.667, 7.145, 11.178], [8.098, 2.818, 9.284], [8.508, 9.699, 13.638], [3.577, 5.791, 7.279], [3.089, 9.113, 12.136], [9.646, 9.429, 8.212], [1.666, 3.479, 5.352], [8.903, 7.947, 10.169], [0.365, 2.667, 7.45], [1.768, 5.461, 13.802], [4.432, 6.0, 10.992], [6.63, 6.561, 7.082], [2.725, 1.775, 6.974], [2.504, 6.864, 6.68], [7.392, 6.573, 8.527], [6.436, 1.226, 13.17], [1.02, 1.25, 11.519], [8.788, 2.027, 14.633], [6.426, 0.661, 8.655], [5.486, 0.935, 9.949], [9.23, 5.338, 12.155], [10.016, 9.482, 6.644], [9.395, 3.806, 5.58], [9.331, 2.845, 10.298], [8.63, 5.477, 10.665], [2.734, 10.004, 13.538], [0.58, 0.2, 6.461], [8.13, 4.947, 13.256], [1.262, 1.297, 7.464], [8.175, 3.65, 7.893], [7.003, 2.709, 5.653], [6.736, 3.285, 10.062], [4.175, 3.455, 10.198], [0.353, 3.848, 6.304], [1.536, 0.612, 8.892], [5.041, 6.431, 7.371], [5.54, 2.103, 12.147], [3.737, 4.37, 6.534], [5.238, 7.048, 11.971], [5.783, 1.675, 5.963], [3.136, 2.977, 5.968], [10.5, 4.248, 12.215], [4.432, 2.27, 5.235], [2.029, 7.917, 12.15], [7.929, 3.869, 6.306], [3.468, 4.956, 10.204], [1.454, 0.152, 10.419], [6.676, 9.743, 7.92], [6.801, 7.912, 6.177], [5.627, 1.62, 7.597], [6.175, 0.134, 5.521], [5.303, 6.737, 13.571], [0.434, 5.36, 6.92], [0.163, 8.031, 6.227], [10.188, 8.489, 9.385], [0.454, 9.387, 10.463], [6.523, 1.737, 16.436], [4.577, 8.543, 11.944], [0.928, 6.899, 7.133], [2.892, 5.455, 8.711], [7.207, 5.324, 6.195], [5.427, 2.468, 10.566], [1.652, 4.453, 12.592], [2.152, 4.847, 11.126], [5.483, 0.433, 14.179], [10.38, 2.831, 17.592], [1.456, 0.152, 21.752], [10.2, 8.257, 23.762], [6.822, 6.68, 20.098], [6.568, 7.874, 18.455], [3.203, 1.568, 22.235], [1.396, 1.525, 17.99], [10.244, 1.524, 20.126], [6.704, 0.199, 23.706], [2.217, 3.039, 13.08], [10.201, 6.817, 22.238], [0.927, 0.198, 15.502], [6.716, 1.422, 20.123], [8.406, 5.458, 19.575], [4.952, 7.932, 21.948], [1.125, 7.816, 14.879], [1.338, 0.255, 19.597], [7.037, 9.744, 18.958], [4.952, 9.405, 23.337], [8.463, 5.403, 21.752], [3.202, 0.199, 23.708], [8.449, 7.929, 21.95], [3.149, 2.687, 17.384], [3.701, 9.05, 16.183], [10.184, 4.238, 18.963], [6.698, 8.258, 23.765], [4.952, 2.683, 21.945], [6.704, 5.448, 23.707], [4.952, 4.154, 23.335], [1.494, 5.228, 19.647], [9.849, 5.85, 15.685], [10.205, 5.448, 23.712], [3.202, 5.45, 23.71], [3.203, 8.259, 23.762], [8.463, 0.152, 21.752], [1.455, 5.402, 21.753], [10.204, 0.197, 23.71], [10.35, 7.922, 18.471], [1.31, 6.468, 17.904], [8.453, 2.68, 21.95], [3.265, 1.595, 15.508], [9.984, 9.505, 19.638], [1.762, 9.03, 18.53], [1.452, 7.93, 21.951], [5.115, 6.735, 17.691], [3.261, 7.576, 18.202], [3.201, 6.819, 22.237], [6.7, 6.819, 22.238], [1.453, 9.404, 23.337], [6.179, 8.767, 16.424], [4.647, 8.856, 19.083], [7.543, 0.099, 12.647], [4.957, 0.156, 21.752], [10.204, 3.007, 23.759], [8.453, 9.403, 23.337], [6.701, 3.009, 23.761], [1.455, 2.68, 21.948], [1.455, 4.153, 23.337], [8.502, 0.468, 19.617], [3.205, 3.008, 23.761], [7.501, 4.11, 18.4], [6.605, 3.707, 16.719], [6.702, 1.57, 22.236], [10.22, 6.547, 20.106], [2.59, 3.795, 18.976], [8.456, 4.154, 23.336], [5.062, 0.25, 19.625], [8.65, 0.348, 14.963], [8.307, 6.374, 14.652], [10.204, 1.567, 22.235], [4.954, 5.404, 21.751], [2.958, 6.647, 19.949], [1.386, 3.719, 16.455], [3.181, 0.962, 20.136], [9.813, 10.384, 16.397], [3.219, 6.553, 16.161], [8.452, 6.966, 18.21], [0.515, 8.011, 13.115], [10.092, 2.033, 13.637], [4.417, 1.059, 17.878], [7.932, 8.319, 14.216], [10.001, 9.539, 13.1], [2.131, 9.237, 15.318], [4.7, 3.835, 16.948], [5.092, 7.131, 15.627], [1.951, 1.369, 14.084], [1.349, 5.778, 15.733], [9.254, 1.036, 17.734], [6.742, 5.658, 15.728], [7.403, 2.363, 13.879], [9.042, 2.939, 15.934], [10.143, 2.37, 11.788], [9.772, 6.705, 12.832], [5.264, 0.204, 16.134]]}, "structure_after_r2SCAN": {"cell_angstrom": [10.5, 10.5, 29.0], "elements": "O O O O O Si Si O Si Si Si Si O O O O O O Si O O O Si O Si Si O Si Si O O O O O O Si O O O O Si O O O O Si Si Si O O O Si Si Si O O O O O O O Si O O O Si O O Si Si O O Hf O O O Hf Hf O O O O Hf O O Hf O O Hf O Hf O O O Hf O O O O O Hf Hf O O O O O O O Hf O O O O O O O Hf Hf Hf Hf O O O O O Hf O O Hf Hf O O Hf Hf O O Hf Hf O Hf Hf O O O O Ga O O Ga O O O O Ga O Zr Zr Zr O O O O Ga O Zr", "tags": "0001110111010010110000111011001110100011000101001010110000100111100011111221121121211121112222111222211222222112111211222111222222121121121112211111111111111111111111", "positions_angstrom": [[0.65, 7.372, 8.689], [7.923, 1.244, 8.917], [8.606, 9.774, 5.904], [9.571, 8.615, 16.635], [2.912, 10.114, 10.885], [7.802, 6.764, 10.083], [7.054, 9.508, 6.347], [6.658, 7.133, 11.155], [8.093, 2.816, 9.28], [8.434, 9.674, 13.503], [3.577, 5.791, 7.279], [3.05, 9.048, 12.098], [9.646, 9.429, 8.212], [1.666, 3.479, 5.352], [8.902, 7.931, 10.167], [0.365, 2.667, 7.45], [1.731, 5.466, 13.721], [4.438, 5.956, 10.944], [6.63, 6.561, 7.082], [2.725, 1.775, 6.974], [2.504, 6.864, 6.68], [7.392, 6.573, 8.527], [6.344, 1.174, 13.103], [1.028, 1.216, 11.512], [8.687, 1.981, 14.537], [6.426, 0.661, 8.655], [5.48, 0.915, 9.938], [9.196, 5.304, 12.112], [10.016, 9.482, 6.644], [9.395, 3.806, 5.58], [9.358, 2.834, 10.244], [8.606, 5.443, 10.616], [2.671, 9.936, 13.48], [0.58, 0.2, 6.461], [8.089, 4.893, 13.196], [1.262, 1.297, 7.464], [8.175, 3.65, 7.893], [7.003, 2.709, 5.653], [6.734, 3.254, 10.08], [4.164, 3.428, 10.13], [0.353, 3.848, 6.304], [1.536, 0.612, 8.892], [5.041, 6.431, 7.371], [5.434, 2.083, 12.121], [3.737, 4.37, 6.534], [5.226, 6.998, 11.93], [5.783, 1.675, 5.963], [3.136, 2.977, 5.968], [10.475, 4.234, 12.158], [4.432, 2.27, 5.235], [1.981, 7.86, 12.086], [7.929, 3.869, 6.306], [3.461, 4.922, 10.177], [1.464, 0.124, 10.407], [6.676, 9.743, 7.92], [6.801, 7.912, 6.177], [5.627, 1.62, 7.597], [6.175, 0.134, 5.521], [5.292, 6.631, 13.506], [0.434, 5.36, 6.92], [0.163, 8.031, 6.227], [10.179, 8.48, 9.382], [0.451, 9.378, 10.45], [6.446, 1.605, 16.36], [4.541, 8.477, 11.932], [0.928, 6.899, 7.133], [2.892, 5.455, 8.711], [7.207, 5.324, 6.195], [5.4, 2.449, 10.545], [1.618, 4.431, 12.542], [2.143, 4.8, 11.081], [5.42, 0.315, 14.079], [10.281, 2.768, 17.482], [1.299, 0.07, 21.596], [10.044, 8.176, 23.606], [6.686, 6.599, 19.955], [6.438, 7.805, 18.336], [3.047, 1.487, 22.08], [1.285, 1.452, 17.85], [10.096, 1.456, 19.966], [6.548, 0.117, 23.551], [2.155, 3.016, 13.044], [10.045, 6.736, 22.083], [0.834, 0.142, 15.395], [6.566, 1.351, 19.972], [8.271, 5.384, 19.428], [4.795, 7.85, 21.793], [1.029, 7.778, 14.811], [1.194, 0.182, 19.443], [6.887, 9.696, 18.777], [4.796, 9.323, 23.181], [8.307, 5.322, 21.597], [3.046, 0.118, 23.552], [8.293, 7.848, 21.795], [3.056, 2.603, 17.243], [3.612, 8.953, 16.101], [10.06, 4.183, 18.833], [6.542, 8.176, 23.609], [4.796, 2.602, 21.789], [6.547, 5.366, 23.552], [4.796, 4.073, 23.18], [1.354, 5.174, 19.507], [9.739, 5.804, 15.588], [10.049, 5.367, 23.556], [3.046, 5.368, 23.554], [3.047, 8.178, 23.607], [8.307, 0.07, 21.597], [1.298, 5.32, 21.597], [10.048, 0.116, 23.554], [10.196, 7.855, 18.312], [1.168, 6.406, 17.768], [8.296, 2.599, 21.794], [3.191, 1.517, 15.378], [9.826, 9.436, 19.468], [1.614, 8.968, 18.357], [1.295, 7.848, 21.796], [4.991, 6.654, 17.59], [3.127, 7.513, 18.071], [3.044, 6.738, 22.082], [6.544, 6.737, 22.083], [1.296, 9.323, 23.182], [6.092, 8.641, 16.287], [4.514, 8.781, 18.951], [7.481, 0.106, 12.524], [4.801, 0.074, 21.596], [10.048, 2.926, 23.604], [8.296, 9.322, 23.182], [6.544, 2.927, 23.605], [1.299, 2.599, 21.792], [1.298, 4.072, 23.181], [8.35, 0.407, 19.459], [3.048, 2.926, 23.606], [7.405, 4.017, 18.246], [6.538, 3.603, 16.565], [6.545, 1.489, 22.081], [10.069, 6.488, 19.95], [2.429, 3.756, 18.777], [8.299, 4.072, 23.181], [4.917, 0.174, 19.488], [8.567, 0.305, 14.837], [8.202, 6.357, 14.57], [10.047, 1.486, 22.08], [4.797, 5.323, 21.595], [2.812, 6.587, 19.815], [1.261, 3.624, 16.291], [3.03, 0.9, 19.978], [9.72, 10.315, 16.272], [3.101, 6.459, 16.067], [8.305, 6.884, 18.063], [0.455, 7.985, 13.046], [9.988, 2.013, 13.549], [4.285, 0.967, 17.735], [7.838, 8.296, 14.056], [9.934, 9.513, 12.984], [2.047, 9.186, 15.249], [4.632, 3.717, 16.809], [4.985, 7.016, 15.548], [1.861, 1.316, 13.986], [1.232, 5.701, 15.645], [9.15, 0.972, 17.591], [6.666, 5.572, 15.639], [7.28, 2.326, 13.832], [8.923, 2.894, 15.838], [10.153, 2.357, 11.734], [9.713, 6.682, 12.766], [5.199, 0.094, 16.037]]}, "run_times": ["melt and quench of 2 cells with the learned potential PET-MAD, 64 runs (166 atoms): 2,154 to 4,766 s each on 4 vCPUs (AMD EPYC, Intel Xeon).", "r²SCAN relaxation, 128 runs (166 atoms): 99 to 749 s each on 16 vCPUs (AMD EPYC, Intel Xeon).", "HSE06 single point, 4 runs (166 atoms): 464 to 892 s each on 16 vCPUs (AMD EPYC, Intel Xeon)."]}